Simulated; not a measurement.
{"formula": "LiZnSb", "space_group": "P6_3mc", "property": "Mössbauer parameters", "of": {"nucleus": "121Sb"}, "method": {"name": "r²SCAN", "program": "dft", "known_error": "In our tests its isomer shifts missed 16 measured ones by 0.5 mm/s on average, and its quadrupole couplings missed 83 measured ones of various elements, three of them Sb's, by 10% in the median."}, "notes": ["The parameters are for atoms at rest. Velocities are for the γ ray of 37.13 keV. The coupling is eQVzz, for the ground level's tabulated quadrupole moment Q of −543 mb (Stone, IAEA, INDC(NDS)-0833, 2021).", "The isomer shift is against InSb, from the density at the nucleus by a straight line that is fitted to the measured shifts of 16 sites. In our tests that line put InSb itself at +0.47 mm/s, and not at zero. How well it ranks similar crystals hasn't been tested.", "Spin–orbit coupling is left out, which can move the gradients at and beside Sb. In our tests it moved some heavy elements' by next to nothing, and Bi's in Bi₂Se₃ by over half.", "The remaining notes are on the crystal's structure and ground state.", "With spin–orbit coupling a gap in r²SCAN is usually too narrow, so it needn't be nearer the real one than the gap without."], "caution": "The crystal's structure or ground state is in some doubt; see the notes after the results.", "structure": {"cell": {"a": 4.42, "c": 7.171}, "sites": [["Li", "2a", 0, 0, 0], ["Zn", "2b", "1/3", "2/3", 0.167], ["Sb", "2b", "1/3", "2/3", 0.7844]], "relaxed_in": "r²SCAN", "starting_structure": "a calculated one from the Materials Project"}, "values": {"sites": {"Sb": {"isomer_shift_mm_per_s": 1.29, "quadrupole_coupling_mm_per_s": -1.1, "Vzz_1e21_V_per_m2": 2.51, "asymmetry": 0, "Vzz_axis": "along c (towards a neighbouring Zn)"}}}, "ground_state": {"method": "r²SCAN", "program": "dft", "energy_above_hull_meV_per_atom": 0, "magnetic_order": "none"}, "notes_on_the_results": {"notes": ["By Löwdin's projections, Sb's valence shell holds 1.74 s and 4.64 p electrons, of which the p orbital along the axis of Vzz holds 1.52 electrons, and the two across it 1.56 each on average. These counts move charge from anions to cations, so they compare only between sites with like neighbours, and to about 0.03 electron. In our tests an imbalance of under 0.2 electron followed the gradient poorly. In a few test crystals an s electron was worth about −19 mm/s of shift, and a p electron +1.", "The remaining notes are on the crystal's structure and ground state.", "Without spin–orbit coupling, a narrow gap in r²SCAN of a compound of Sb, Te, Hg or Tl can be too wide as well as too narrow."]}, "run_times": {"this_property": ["r²SCAN single point with electric field gradients (6 atoms, 486 k-points): 7 s on 4 vCPUs (AMD EPYC).", "r²SCAN single point (6 atoms, 486 k-points): 10 s on 4 vCPUs (AMD EPYC).", "Together these used 68 vCPU-seconds."]}}